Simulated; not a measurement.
{"material": "amorphous Be₀.₆Hf₀.₄O₁.₄ on GaN", "family": "amorphous insulators on GaN and silicon carbide", "design": {"channel": "GaN", "host": "Be", "guest": "Hf", "share": 0.4, "nitrogen": 0}, "what": "one periodic stack of amorphous Be₀.₆Hf₀.₄O₁.₄ and GaN(0001), with two interfaces", "formula": "Be32Ga120Hf21H18N120O83", "method": "Quenched from the melt with the learned potential PET-MAD, and partly relaxed in r²SCAN with the channel's inner planes held. The barriers use this stack's line-up, HSE06 edges for the channel, and dielectric-dependent PBE0 edges for the vibrating glass. The channel is two mirrored halves, whose backs are capped with hydrogen and face each other across a gap.", "check_against_measurements": {"summary": "Barriers for holes were compared with 18 photoemission values from three groups, mostly of simple oxides on GaN. A change of insulator within one group's values was 0.63 eV off, against 1.03 eV for predicting no change, but among the metal oxides alone it was hardly better than predicting no change. Barriers for electrons failed the same check (1.6 eV off, no better than no change), and oxynitrides, the interface's own dipole and the other properties are unchecked.", "properties": {"barrier for holes": {"bar": "missed, with an error in a change of 0.63 eV, where 0.5 was allowed and predicting no change gives 1.03", "least_change_taken_as_resolved": "0.65 eV"}}, "failed": {"barrier for electrons": "an error in a change of 1.63 eV, against a bar of 0.50 and 1.60 for predicting no change"}}, "known_limit": "Against 12 measured cases on GaN and SiC, ten of this method's conduction edges were within about 0.8 eV, as often high as low. MgO's was about 3 eV too low, and that of an oxide of Al and Ti 1.5 eV too high. So a change in the barrier for electrons between insulators was no better than predicting none.", "caveats": ["By our own rule, a cell is partly crystallised if its cations' strongest Bragg peak is over half a perfect crystal's. Glassy ones have 0.15 to 0.4 of it, and some lie between.", "The hybrid's gaps of these glasses can miss those of real films by about 2 eV either way. Silica's is 9.9 eV against a measured 8.9 (Afanas'ev and Stesmans, 2000), and MgO's barriers on GaN are 2.3 eV for holes and 0.1 for electrons, against a measured 1.2 and 2.8 (Supardan and colleagues, 2019)."], "quench_ps": 14.1, "partly_crystallised": false, "strongest_bragg_peak_of_the_cations": 0.124, "barriers_ev": {"electrons": 2.412, "holes": 1.388}, "r2scan_gap_at_one_k_point_ev": 2.419, "largest_force_left_ev_angstrom": 0.052, "structure_from_learned_potential": {"lattice_angstrom": [[9.567, 5.524, 0.0], [-9.567, 5.524, 0.0], [0.0, 0.0, 44.94]], "sites_fractional": [["Ga", 0.9989, 0.4969, 0.6225], ["Ga", 0.1661, 0.8272, 0.6223], ["Ga", 0.9894, 0.9904, 0.6255], ["Ga", 0.1677, 0.3292, 0.626], ["Ga", 0.3366, 0.6638, 0.6249], ["Ga", 0.3233, 0.1601, 0.6235], ["Ga", 0.5023, 0.4981, 0.6228], ["Ga", 0.6602, 0.8251, 0.622], ["Ga", 0.4976, 0.0028, 0.6253], ["Ga", 0.6668, 0.3335, 0.6225], ["Ga", 0.8344, 0.6662, 0.6231], ["Ga", 0.8286, 0.1548, 0.6279], ["N", 0.1693, 0.6626, 0.6094], ["N", 0.3305, 0.9975, 0.6094], ["N", 0.1569, 0.1601, 0.6107], ["N", 0.3328, 0.4952, 0.61], ["N", 0.4952, 0.8349, 0.6104], ["N", 0.4934, 0.3255, 0.61], ["N", 0.6686, 0.6637, 0.6079], ["N", 0.8278, 0.9948, 0.6094], ["N", 0.668, 0.1649, 0.6116], ["N", 0.8345, 0.4986, 0.6087], ["N", 0.0011, 0.8312, 0.6099], ["N", 0.9964, 0.3251, 0.6124], ["Ga", 0.1677, 0.6663, 0.5662], ["Ga", 0.3335, 0.9999, 0.5663], ["Ga", 0.1648, 0.1658, 0.5669], ["Ga", 0.3329, 0.4992, 0.5667], ["Ga", 0.4989, 0.8337, 0.5668], ["Ga", 0.4988, 0.3323, 0.5664], ["Ga", 0.6673, 0.6666, 0.5656], ["Ga", 0.8331, 0.0001, 0.5667], ["Ga", 0.6675, 0.1658, 0.5673], ["Ga", 0.8337, 0.5002, 0.5659], ["Ga", 0.9999, 0.8335, 0.5665], ["Ga", 0.9992, 0.331, 0.5677], ["N", 0.0, 0.5, 0.5523], ["N", 0.1667, 0.8333, 0.5523], ["N", 0.0, 0.0, 0.5523], ["N", 0.1667, 0.3333, 0.5523], ["N", 0.3333, 0.6667, 0.5523], ["N", 0.3333, 0.1667, 0.5523], ["N", 0.5, 0.5, 0.5523], ["N", 0.6667, 0.8333, 0.5523], ["N", 0.5, 0.0, 0.5523], ["N", 0.6667, 0.3333, 0.5523], ["N", 0.8333, 0.6667, 0.5523], ["N", 0.8333, 0.1667, 0.5523], ["Ga", 0.0, 0.5, 0.5088], ["Ga", 0.1667, 0.8333, 0.5088], ["Ga", 0.0, 0.0, 0.5088], ["Ga", 0.1667, 0.3333, 0.5088], ["Ga", 0.3333, 0.6667, 0.5088], ["Ga", 0.3333, 0.1667, 0.5088], ["Ga", 0.5, 0.5, 0.5088], ["Ga", 0.6667, 0.8333, 0.5088], ["Ga", 0.5, 0.0, 0.5088], ["Ga", 0.6667, 0.3333, 0.5088], ["Ga", 0.8333, 0.6667, 0.5088], ["Ga", 0.8333, 0.1667, 0.5088], ["N", 0.1667, 0.6667, 0.4945], ["N", 0.3333, 1.0, 0.4945], ["N", 0.1667, 0.1667, 0.4945], ["N", 0.3333, 0.5, 0.4945], ["N", 0.5, 0.8333, 0.4945], ["N", 0.5, 0.3333, 0.4945], ["N", 0.6667, 0.6667, 0.4945], ["N", 0.8333, 1.0, 0.4945], ["N", 0.6667, 0.1667, 0.4945], ["N", 0.8333, 0.5, 0.4945], ["N", 0.0, 0.8333, 0.4945], ["N", 1.0, 0.3333, 0.4945], ["Ga", 0.1667, 0.6667, 0.451], ["Ga", 0.3333, 1.0, 0.451], ["Ga", 0.1667, 0.1667, 0.451], ["Ga", 0.3333, 0.5, 0.451], ["Ga", 0.5, 0.8333, 0.451], ["Ga", 0.5, 0.3333, 0.451], ["Ga", 0.6667, 0.6667, 0.451], ["Ga", 0.8333, 1.0, 0.451], ["Ga", 0.6667, 0.1667, 0.451], ["Ga", 0.8333, 0.5, 0.451], ["Ga", 0.0, 0.8333, 0.451], ["Ga", 1.0, 0.3333, 0.451], ["N", 0.0, 0.5, 0.4367], ["N", 0.1667, 0.8333, 0.4367], ["N", 0.0, 0.0, 0.4367], ["N", 0.1667, 0.3333, 0.4367], ["N", 0.3333, 0.6667, 0.4367], ["N", 0.3333, 0.1667, 0.4367], ["N", 0.5, 0.5, 0.4367], ["N", 0.6667, 0.8333, 0.4367], ["N", 0.5, 0.0, 0.4367], ["N", 0.6667, 0.3333, 0.4367], ["N", 0.8333, 0.6667, 0.4367], ["N", 0.8333, 0.1667, 0.4367], ["Ga", 0.0, 0.5, 0.3932], ["Ga", 0.1667, 0.8333, 0.3932], ["Ga", 0.0, 0.0, 0.3932], ["Ga", 0.1667, 0.3333, 0.3932], ["Ga", 0.3333, 0.6667, 0.3932], ["Ga", 0.3333, 0.1667, 0.3932], ["Ga", 0.5, 0.5, 0.3932], ["Ga", 0.6667, 0.8333, 0.3932], ["Ga", 0.5, 0.0, 0.3932], ["Ga", 0.6667, 0.3333, 0.3932], ["Ga", 0.8333, 0.6667, 0.3932], ["Ga", 0.8333, 0.1667, 0.3932], ["N", 0.1667, 0.6667, 0.3789], ["N", 0.3333, 1.0, 0.3789], ["N", 0.1667, 0.1667, 0.3789], ["N", 0.3333, 0.5, 0.3789], ["N", 0.5, 0.8333, 0.3789], ["N", 0.5, 0.3333, 0.3789], ["N", 0.6667, 0.6667, 0.3789], ["N", 0.8333, 1.0, 0.3789], ["N", 0.6667, 0.1667, 0.3789], ["N", 0.8333, 0.5, 0.3789], ["N", 0.0, 0.8333, 0.3789], ["N", 1.0, 0.3333, 0.3789], ["H", 0.3333, 1.0, 0.3562], ["H", 0.1667, 0.1667, 0.3562], ["H", 0.3333, 0.5, 0.3562], ["H", 0.5, 0.8333, 0.3562], ["H", 0.6667, 0.6667, 0.3562], ["H", 0.6667, 0.1667, 0.3562], ["H", 0.8333, 0.5, 0.3562], ["H", 0.0, 0.8333, 0.3562], ["H", 1.0, 0.3333, 0.3562], ["Ga", 0.9978, 0.4977, 0.0018], ["Ga", 0.1636, 0.8378, 0.0015], ["Ga", 0.9937, 0.9982, 0.0009], ["Ga", 0.1696, 0.3396, 0.0009], ["Ga", 0.3344, 0.6642, 0.9984], ["Ga", 0.3349, 0.1695, 0.9984], ["Ga", 0.5, 0.5, 0.0006], ["Ga", 0.6677, 0.8387, 0.9996], ["Ga", 0.5032, 0.0069, 0.0018], ["Ga", 0.6666, 0.335, 0.0003], ["Ga", 0.8366, 0.6727, 0.0004], ["Ga", 0.8379, 0.1672, 0.9999], ["N", 0.1684, 0.669, 0.0124], ["N", 0.3348, 0.0039, 0.0143], ["N", 0.1666, 0.1678, 0.0124], ["N", 0.3364, 0.504, 0.0153], ["N", 0.497, 0.8347, 0.0134], ["N", 0.4997, 0.3332, 0.0144], ["N", 0.6666, 0.6699, 0.0129], ["N", 0.8303, 0.001, 0.0159], ["N", 0.6721, 0.1711, 0.014], ["N", 0.8309, 0.5023, 0.0146], ["N", 0.9985, 0.8353, 0.0165], ["N", 0.001, 0.3329, 0.0156], ["Ga", 0.1676, 0.6671, 0.0572], ["Ga", 0.3336, 0.0011, 0.0578], ["Ga", 0.1668, 0.1666, 0.057], ["Ga", 0.3338, 0.5008, 0.0581], ["Ga", 0.4995, 0.833, 0.0574], ["Ga", 0.4998, 0.333, 0.0577], ["Ga", 0.667, 0.6674, 0.0573], ["Ga", 0.8329, 0.0002, 0.0583], ["Ga", 0.6684, 0.1677, 0.0578], ["Ga", 0.8327, 0.5004, 0.0579], ["Ga", 0.9994, 0.8334, 0.0587], ["Ga", 0.9999, 0.3325, 0.0583], ["N", 0.0, 0.5, 0.072], ["N", 0.1667, 0.8333, 0.072], ["N", 0.0, 0.0, 0.072], ["N", 0.1667, 0.3333, 0.072], ["N", 0.3333, 0.6667, 0.072], ["N", 0.3333, 0.1667, 0.072], ["N", 0.5, 0.5, 0.072], ["N", 0.6667, 0.8333, 0.072], ["N", 0.5, 0.0, 0.072], ["N", 0.6667, 0.3333, 0.072], ["N", 0.8333, 0.6667, 0.072], ["N", 0.8333, 0.1667, 0.072], ["Ga", 0.0, 0.5, 0.1156], ["Ga", 0.1667, 0.8333, 0.1156], ["Ga", 0.0, 0.0, 0.1156], ["Ga", 0.1667, 0.3333, 0.1156], ["Ga", 0.3333, 0.6667, 0.1156], ["Ga", 0.3333, 0.1667, 0.1156], ["Ga", 0.5, 0.5, 0.1156], ["Ga", 0.6667, 0.8333, 0.1156], ["Ga", 0.5, 0.0, 0.1156], ["Ga", 0.6667, 0.3333, 0.1156], ["Ga", 0.8333, 0.6667, 0.1156], ["Ga", 0.8333, 0.1667, 0.1156], ["N", 0.1667, 0.6667, 0.1298], ["N", 0.3333, 1.0, 0.1298], ["N", 0.1667, 0.1667, 0.1298], ["N", 0.3333, 0.5, 0.1298], ["N", 0.5, 0.8333, 0.1298], ["N", 0.5, 0.3333, 0.1298], ["N", 0.6667, 0.6667, 0.1298], ["N", 0.8333, 1.0, 0.1298], ["N", 0.6667, 0.1667, 0.1298], ["N", 0.8333, 0.5, 0.1298], ["N", 0.0, 0.8333, 0.1298], ["N", 1.0, 0.3333, 0.1298], ["Ga", 0.1667, 0.6667, 0.1734], ["Ga", 0.3333, 1.0, 0.1734], ["Ga", 0.1667, 0.1667, 0.1734], ["Ga", 0.3333, 0.5, 0.1734], ["Ga", 0.5, 0.8333, 0.1734], ["Ga", 0.5, 0.3333, 0.1734], ["Ga", 0.6667, 0.6667, 0.1734], ["Ga", 0.8333, 1.0, 0.1734], ["Ga", 0.6667, 0.1667, 0.1734], ["Ga", 0.8333, 0.5, 0.1734], ["Ga", 0.0, 0.8333, 0.1734], ["Ga", 1.0, 0.3333, 0.1734], ["N", 0.0, 0.5, 0.1876], ["N", 0.1667, 0.8333, 0.1876], ["N", 0.0, 0.0, 0.1876], ["N", 0.1667, 0.3333, 0.1876], ["N", 0.3333, 0.6667, 0.1876], ["N", 0.3333, 0.1667, 0.1876], ["N", 0.5, 0.5, 0.1876], ["N", 0.6667, 0.8333, 0.1876], ["N", 0.5, 0.0, 0.1876], ["N", 0.6667, 0.3333, 0.1876], ["N", 0.8333, 0.6667, 0.1876], ["N", 0.8333, 0.1667, 0.1876], ["Ga", 0.0, 0.5, 0.2312], ["Ga", 0.1667, 0.8333, 0.2312], ["Ga", 0.0, 0.0, 0.2312], ["Ga", 0.1667, 0.3333, 0.2312], ["Ga", 0.3333, 0.6667, 0.2312], ["Ga", 0.3333, 0.1667, 0.2312], ["Ga", 0.5, 0.5, 0.2312], ["Ga", 0.6667, 0.8333, 0.2312], ["Ga", 0.5, 0.0, 0.2312], ["Ga", 0.6667, 0.3333, 0.2312], ["Ga", 0.8333, 0.6667, 0.2312], ["Ga", 0.8333, 0.1667, 0.2312], ["N", 0.1667, 0.6667, 0.2454], ["N", 0.3333, 1.0, 0.2454], ["N", 0.1667, 0.1667, 0.2454], ["N", 0.3333, 0.5, 0.2454], ["N", 0.5, 0.8333, 0.2454], ["N", 0.5, 0.3333, 0.2454], ["N", 0.6667, 0.6667, 0.2454], ["N", 0.8333, 1.0, 0.2454], ["N", 0.6667, 0.1667, 0.2454], ["N", 0.8333, 0.5, 0.2454], ["N", 0.0, 0.8333, 0.2454], ["N", 1.0, 0.3333, 0.2454], ["H", 0.3333, 1.0, 0.2681], ["H", 0.1667, 0.1667, 0.2681], ["H", 0.3333, 0.5, 0.2681], ["H", 0.5, 0.8333, 0.2681], ["H", 0.6667, 0.6667, 0.2681], ["H", 0.6667, 0.1667, 0.2681], ["H", 0.8333, 0.5, 0.2681], ["H", 0.0, 0.8333, 0.2681], ["H", 1.0, 0.3333, 0.2681], ["O", 0.3466, 0.4254, 0.9134], ["Be", 0.6801, 0.5109, 0.6691], ["O", 0.6725, 0.3668, 0.6628], ["Be", 0.6578, 0.9672, 0.828], ["O", 0.878, 0.2938, 0.8152], ["O", 0.1197, 0.6139, 0.7155], ["O", 0.5324, 0.6382, 0.7113], ["Be", 0.3824, 0.1221, 0.7489], ["Be", 0.0884, 0.0109, 0.7386], ["Be", 0.1093, 0.102, 0.797], ["O", 0.4844, 0.1962, 0.8222], ["Hf", 0.009, 0.3232, 0.9351], ["O", 0.0208, 0.6445, 0.9168], ["Be", 0.7411, 0.2664, 0.8938], ["O", 0.8101, 0.7361, 0.753], ["Be", 0.1985, 0.3401, 0.8942], ["Be", 0.1316, 0.3666, 0.7426], ["Hf", 0.8464, 0.5143, 0.9359], ["Hf", 0.3439, 0.6585, 0.8304], ["O", 0.4865, 0.0848, 0.7294], ["O", 0.6582, 0.058, 0.8021], ["Be", 0.7152, 0.9484, 0.8873], ["O", 0.5152, 0.0284, 0.9595], ["O", 0.0306, 0.9933, 0.7713], ["Be", 0.3843, 0.4045, 0.8549], ["Be", 0.5969, 0.1772, 0.9436], ["Hf", 0.9231, 0.4382, 0.7417], ["O", 0.7646, 0.9258, 0.7113], ["Hf", 0.1022, 0.5975, 0.8838], ["O", 0.9368, 0.9512, 0.9622], ["Hf", 0.2681, 0.2354, 0.6989], ["O", 0.4682, 0.0454, 0.6654], ["O", 0.2187, 0.2886, 0.7888], ["O", 0.2727, 0.3904, 0.7301], ["Be", 0.8326, 0.3803, 0.8379], ["O", 0.1845, 0.3927, 0.9613], ["Hf", 0.2605, 0.0, 0.929], ["O", 0.4355, 0.5418, 0.8362], ["O", 0.355, 0.1759, 0.9564], ["O", 0.9514, 0.5155, 0.855], ["O", 0.2684, 0.1103, 0.6641], ["Hf", 0.1753, 0.508, 0.6867], ["Hf", 0.8624, 0.1399, 0.7141], ["Be", 0.989, 0.0522, 0.904], ["Hf", 0.5825, 0.2117, 0.6948], ["O", 0.7299, 0.8685, 0.7831], ["Hf", 0.5059, 0.1941, 0.8676], ["Be", 0.8956, 0.6641, 0.7489], ["O", 0.655, 0.326, 0.9582], ["Be", 0.7788, 0.2005, 0.7877], ["O", 0.9232, 0.94, 0.6639], ["O", 0.8587, 0.7807, 0.8099], ["O", 0.0744, 0.2086, 0.9118], ["O", 0.9609, 0.4555, 0.9626], ["O", 0.6646, 0.8773, 0.9591], ["Be", 0.6878, 0.9836, 0.7756], ["O", 0.3527, 0.6359, 0.6657], ["O", 0.8269, 0.9819, 0.9112], ["O", 0.0106, 0.1297, 0.8218], ["O", 0.1992, 0.0766, 0.8232], ["O", 0.8671, 0.3577, 0.9117], ["Hf", 0.0118, 0.6922, 0.6909], ["Be", 0.9117, 0.0349, 0.8468], ["Be", 0.142, 0.1431, 0.8481], ["O", 0.1884, 0.3366, 0.6681], ["Hf", 0.6173, 0.3421, 0.7943], ["O", 0.0294, 0.3448, 0.7167], ["O", 0.4051, 0.9848, 0.8565], ["O", 0.1592, 0.4913, 0.8351], ["O", 0.0749, 0.4132, 0.7687], ["O", 0.0261, 0.8599, 0.7126], ["O", 0.2875, 0.7085, 0.7894], ["O", 0.4676, 0.475, 0.9604], ["O", 0.3382, 0.8824, 0.9141], ["O", 0.1287, 0.7833, 0.8131], ["Be", 0.8245, 0.9875, 0.947], ["O", 0.0401, 0.1003, 0.712], ["O", 0.8643, 0.1517, 0.9591], ["Be", 0.3044, 0.9899, 0.669], ["O", 0.3009, 0.726, 0.8674], ["O", 0.638, 0.804, 0.6621], ["O", 0.778, 0.4715, 0.8191], ["O", 0.8694, 0.683, 0.9595], ["O", 0.5967, 0.1771, 0.9091], ["Be", 0.418, 0.7402, 0.7708], ["Hf", 0.6528, 0.7682, 0.7399], ["Hf", 0.6439, 0.6864, 0.8165], ["O", 0.2487, 0.1023, 0.7322], ["Hf", 0.4931, 0.8537, 0.9376], ["O", 0.5501, 0.8057, 0.8264], ["O", 0.5542, 0.8821, 0.8952], ["O", 0.5509, 0.5287, 0.6622], ["Hf", 0.0687, 0.3318, 0.8097], ["O", 0.0349, 0.5262, 0.6631], ["O", 0.7542, 0.3187, 0.7693], ["Be", 0.987, 0.8492, 0.9496], ["O", 0.1424, 0.8806, 0.963], ["O", 0.1387, 0.4537, 0.9003], ["O", 0.7748, 0.2704, 0.7118], ["Hf", 0.4684, 0.3524, 0.926], ["O", 0.3703, 0.6641, 0.956], ["O", 0.5813, 0.5052, 0.7926], ["Be", 0.0331, 0.8964, 0.8821], ["O", 0.8133, 0.1212, 0.7581], ["Be", 0.8782, 0.8629, 0.7791], ["Be", 0.7721, 0.9306, 0.6745], ["Hf", 0.3919, 0.4158, 0.7676], ["O", 0.9932, 0.6238, 0.7685], ["O", 0.5284, 0.8801, 0.7555], ["O", 0.4677, 0.6321, 0.7717], ["Hf", 0.3027, 0.9802, 0.8169], ["O", 0.0145, 0.0189, 0.8686], ["O", 0.7626, 0.9935, 0.8541], ["O", 0.7125, 0.2752, 0.8611], ["O", 0.1832, 0.8364, 0.6643], ["O", 0.4603, 0.2807, 0.7629], ["Be", 0.9857, 0.9561, 0.6948], ["O", 0.3555, 0.164, 0.8999], ["O", 0.5064, 0.3851, 0.8681], ["Hf", 0.9258, 0.6727, 0.8337], ["O", 0.8591, 0.561, 0.7214], ["O", 0.044, 0.7829, 0.8674], ["O", 0.8373, 0.6381, 0.6644], ["Be", 0.6492, 0.5195, 0.8765], ["O", 0.3635, 0.9992, 0.775], ["O", 0.0601, 0.9363, 0.9156], ["O", 0.2288, 0.2957, 0.8607], ["O", 0.8043, 0.0989, 0.6683], ["O", 0.7254, 0.6422, 0.8545], ["Be", 0.4035, 0.8763, 0.8817], ["Be", 0.5307, 0.6539, 0.6769], ["Be", 0.3378, 0.4925, 0.9464], ["O", 0.6735, 0.4884, 0.91], ["Be", 0.4677, 0.9816, 0.7537], ["Be", 0.135, 0.6986, 0.7862], ["O", 0.4691, 0.3012, 0.7022]]}, "structure_after_r2scan": {"lattice_angstrom": [[9.567, 5.524, 0.0], [-9.567, 5.524, 0.0], [0.0, 0.0, 44.94]], "sites_fractional": [["Ga", 0.0001, 0.4976, 0.6228], ["Ga", 0.1672, 0.8281, 0.6225], ["Ga", 0.9907, 0.9914, 0.6254], ["Ga", 0.1692, 0.3305, 0.6262], ["Ga", 0.3374, 0.6648, 0.6249], ["Ga", 0.3246, 0.1613, 0.6237], ["Ga", 0.5033, 0.4994, 0.6233], ["Ga", 0.6614, 0.8264, 0.6221], ["Ga", 0.4988, 0.0037, 0.6255], ["Ga", 0.6678, 0.3345, 0.6228], ["Ga", 0.8355, 0.6669, 0.6234], ["Ga", 0.83, 0.1559, 0.6277], ["N", 0.1702, 0.6635, 0.6095], ["N", 0.3317, 0.9986, 0.6095], ["N", 0.1582, 0.1612, 0.6108], ["N", 0.3341, 0.4965, 0.61], ["N", 0.4962, 0.8359, 0.6104], ["N", 0.4946, 0.3269, 0.6101], ["N", 0.6698, 0.6648, 0.6081], ["N", 0.8289, 0.9956, 0.6093], ["N", 0.669, 0.166, 0.6116], ["N", 0.8356, 0.4994, 0.6089], ["N", 0.002, 0.8319, 0.61], ["N", 0.9979, 0.3262, 0.6124], ["Ga", 0.1678, 0.6665, 0.5663], ["Ga", 0.3336, 0.0001, 0.5664], ["Ga", 0.165, 0.166, 0.5671], ["Ga", 0.3332, 0.4994, 0.5668], ["Ga", 0.4989, 0.8339, 0.5668], ["Ga", 0.4989, 0.3325, 0.5666], ["Ga", 0.6675, 0.6666, 0.5657], ["Ga", 0.8331, 0.0001, 0.5667], ["Ga", 0.6675, 0.1661, 0.5674], ["Ga", 0.8339, 0.5004, 0.566], ["Ga", 1.0, 0.8335, 0.5666], ["Ga", 0.9994, 0.3312, 0.5677], ["N", 0.0, 0.5, 0.5523], ["N", 0.1667, 0.8333, 0.5523], ["N", 0.0, 0.0, 0.5523], ["N", 0.1667, 0.3333, 0.5523], ["N", 0.3333, 0.6667, 0.5523], ["N", 0.3333, 0.1667, 0.5523], ["N", 0.5, 0.5, 0.5523], ["N", 0.6667, 0.8333, 0.5523], ["N", 0.5, 0.0, 0.5523], ["N", 0.6667, 0.3333, 0.5523], ["N", 0.8333, 0.6667, 0.5523], ["N", 0.8333, 0.1667, 0.5523], ["Ga", 0.0, 0.5, 0.5088], ["Ga", 0.1667, 0.8333, 0.5088], ["Ga", 0.0, 0.0, 0.5088], ["Ga", 0.1667, 0.3333, 0.5088], ["Ga", 0.3333, 0.6667, 0.5088], ["Ga", 0.3333, 0.1667, 0.5088], ["Ga", 0.5, 0.5, 0.5088], ["Ga", 0.6667, 0.8333, 0.5088], ["Ga", 0.5, 0.0, 0.5088], ["Ga", 0.6667, 0.3333, 0.5088], ["Ga", 0.8333, 0.6667, 0.5088], ["Ga", 0.8333, 0.1667, 0.5088], ["N", 0.1667, 0.6667, 0.4945], ["N", 0.3333, 1.0, 0.4945], ["N", 0.1667, 0.1667, 0.4945], ["N", 0.3333, 0.5, 0.4945], ["N", 0.5, 0.8333, 0.4945], ["N", 0.5, 0.3333, 0.4945], ["N", 0.6667, 0.6667, 0.4945], ["N", 0.8333, 1.0, 0.4945], ["N", 0.6667, 0.1667, 0.4945], ["N", 0.8333, 0.5, 0.4945], ["N", 0.0, 0.8333, 0.4945], ["N", 1.0, 0.3333, 0.4945], ["Ga", 0.1667, 0.6667, 0.451], ["Ga", 0.3333, 1.0, 0.451], ["Ga", 0.1667, 0.1667, 0.451], ["Ga", 0.3333, 0.5, 0.451], ["Ga", 0.5, 0.8333, 0.451], ["Ga", 0.5, 0.3333, 0.451], ["Ga", 0.6667, 0.6667, 0.451], ["Ga", 0.8333, 1.0, 0.451], ["Ga", 0.6667, 0.1667, 0.451], ["Ga", 0.8333, 0.5, 0.451], ["Ga", 0.0, 0.8333, 0.451], ["Ga", 1.0, 0.3333, 0.451], ["N", 0.0, 0.5, 0.4367], ["N", 0.1667, 0.8333, 0.4367], ["N", 0.0, 0.0, 0.4367], ["N", 0.1667, 0.3333, 0.4367], ["N", 0.3333, 0.6667, 0.4367], ["N", 0.3333, 0.1667, 0.4367], ["N", 0.5, 0.5, 0.4367], ["N", 0.6667, 0.8333, 0.4367], ["N", 0.5, 0.0, 0.4367], ["N", 0.6667, 0.3333, 0.4367], ["N", 0.8333, 0.6667, 0.4367], ["N", 0.8333, 0.1667, 0.4367], ["Ga", 0.0, 0.5, 0.3932], ["Ga", 0.1667, 0.8333, 0.3932], ["Ga", 0.0, 0.0, 0.3932], ["Ga", 0.1667, 0.3333, 0.3932], ["Ga", 0.3333, 0.6667, 0.3932], ["Ga", 0.3333, 0.1667, 0.3932], ["Ga", 0.5, 0.5, 0.3932], ["Ga", 0.6667, 0.8333, 0.3932], ["Ga", 0.5, 0.0, 0.3932], ["Ga", 0.6667, 0.3333, 0.3932], ["Ga", 0.8333, 0.6667, 0.3932], ["Ga", 0.8333, 0.1667, 0.3932], ["N", 0.1667, 0.6667, 0.3789], ["N", 0.3333, 1.0, 0.3789], ["N", 0.1667, 0.1667, 0.3789], ["N", 0.3333, 0.5, 0.3789], ["N", 0.5, 0.8333, 0.3789], ["N", 0.5, 0.3333, 0.3789], ["N", 0.6667, 0.6667, 0.3789], ["N", 0.8333, 1.0, 0.3789], ["N", 0.6667, 0.1667, 0.3789], ["N", 0.8333, 0.5, 0.3789], ["N", 0.0, 0.8333, 0.3789], ["N", 1.0, 0.3333, 0.3789], ["H", 0.3333, 1.0, 0.3562], ["H", 0.1667, 0.1667, 0.3562], ["H", 0.3333, 0.5, 0.3562], ["H", 0.5, 0.8333, 0.3562], ["H", 0.6667, 0.6667, 0.3562], ["H", 0.6667, 0.1667, 0.3562], ["H", 0.8333, 0.5, 0.3562], ["H", 0.0, 0.8333, 0.3562], ["H", 1.0, 0.3333, 0.3562], ["Ga", 0.9989, 0.4985, 0.0016], ["Ga", 0.1649, 0.8391, 0.0014], ["Ga", 0.9946, 0.9986, 0.0008], ["Ga", 0.1706, 0.3405, 0.0007], ["Ga", 0.3359, 0.6652, 0.9982], ["Ga", 0.3363, 0.1702, 0.9981], ["Ga", 0.5005, 0.5001, 0.0005], ["Ga", 0.6689, 0.8395, 0.9994], ["Ga", 0.5047, 0.0078, 0.0016], ["Ga", 0.668, 0.3364, 0.0003], ["Ga", 0.8381, 0.6733, 0.0001], ["Ga", 0.8393, 0.1679, 0.9998], ["N", 0.1696, 0.67, 0.0123], ["N", 0.3363, 0.005, 0.0142], ["N", 0.1678, 0.1686, 0.0123], ["N", 0.3374, 0.5048, 0.0153], ["N", 0.4985, 0.8356, 0.0134], ["N", 0.5006, 0.3338, 0.0144], ["N", 0.6679, 0.6705, 0.0127], ["N", 0.8313, 0.0015, 0.0159], ["N", 0.6735, 0.1722, 0.0141], ["N", 0.8326, 0.5035, 0.0146], ["N", 0.9997, 0.8359, 0.0164], ["N", 0.0023, 0.3339, 0.0155], ["Ga", 0.1677, 0.6673, 0.057], ["Ga", 0.3338, 0.0012, 0.0577], ["Ga", 0.167, 0.1668, 0.0568], ["Ga", 0.3339, 0.5009, 0.058], ["Ga", 0.4996, 0.8331, 0.0573], ["Ga", 0.4998, 0.333, 0.0576], ["Ga", 0.6671, 0.6675, 0.057], ["Ga", 0.8329, 0.0002, 0.0582], ["Ga", 0.6685, 0.1679, 0.0577], ["Ga", 0.8328, 0.5006, 0.0578], ["Ga", 0.9994, 0.8335, 0.0586], ["Ga", 0.0, 0.3326, 0.0581], ["N", 0.0, 0.5, 0.072], ["N", 0.1667, 0.8333, 0.072], ["N", 0.0, 0.0, 0.072], ["N", 0.1667, 0.3333, 0.072], ["N", 0.3333, 0.6667, 0.072], ["N", 0.3333, 0.1667, 0.072], ["N", 0.5, 0.5, 0.072], ["N", 0.6667, 0.8333, 0.072], ["N", 0.5, 0.0, 0.072], ["N", 0.6667, 0.3333, 0.072], ["N", 0.8333, 0.6667, 0.072], ["N", 0.8333, 0.1667, 0.072], ["Ga", 0.0, 0.5, 0.1156], ["Ga", 0.1667, 0.8333, 0.1156], ["Ga", 0.0, 0.0, 0.1156], ["Ga", 0.1667, 0.3333, 0.1156], ["Ga", 0.3333, 0.6667, 0.1156], ["Ga", 0.3333, 0.1667, 0.1156], ["Ga", 0.5, 0.5, 0.1156], ["Ga", 0.6667, 0.8333, 0.1156], ["Ga", 0.5, 0.0, 0.1156], ["Ga", 0.6667, 0.3333, 0.1156], ["Ga", 0.8333, 0.6667, 0.1156], ["Ga", 0.8333, 0.1667, 0.1156], ["N", 0.1667, 0.6667, 0.1298], ["N", 0.3333, 1.0, 0.1298], ["N", 0.1667, 0.1667, 0.1298], ["N", 0.3333, 0.5, 0.1298], ["N", 0.5, 0.8333, 0.1298], ["N", 0.5, 0.3333, 0.1298], ["N", 0.6667, 0.6667, 0.1298], ["N", 0.8333, 1.0, 0.1298], ["N", 0.6667, 0.1667, 0.1298], ["N", 0.8333, 0.5, 0.1298], ["N", 0.0, 0.8333, 0.1298], ["N", 1.0, 0.3333, 0.1298], ["Ga", 0.1667, 0.6667, 0.1734], ["Ga", 0.3333, 1.0, 0.1734], ["Ga", 0.1667, 0.1667, 0.1734], ["Ga", 0.3333, 0.5, 0.1734], ["Ga", 0.5, 0.8333, 0.1734], ["Ga", 0.5, 0.3333, 0.1734], ["Ga", 0.6667, 0.6667, 0.1734], ["Ga", 0.8333, 1.0, 0.1734], ["Ga", 0.6667, 0.1667, 0.1734], ["Ga", 0.8333, 0.5, 0.1734], ["Ga", 0.0, 0.8333, 0.1734], ["Ga", 1.0, 0.3333, 0.1734], ["N", 0.0, 0.5, 0.1876], ["N", 0.1667, 0.8333, 0.1876], ["N", 0.0, 0.0, 0.1876], ["N", 0.1667, 0.3333, 0.1876], ["N", 0.3333, 0.6667, 0.1876], ["N", 0.3333, 0.1667, 0.1876], ["N", 0.5, 0.5, 0.1876], ["N", 0.6667, 0.8333, 0.1876], ["N", 0.5, 0.0, 0.1876], ["N", 0.6667, 0.3333, 0.1876], ["N", 0.8333, 0.6667, 0.1876], ["N", 0.8333, 0.1667, 0.1876], ["Ga", 0.0, 0.5, 0.2312], ["Ga", 0.1667, 0.8333, 0.2312], ["Ga", 0.0, 0.0, 0.2312], ["Ga", 0.1667, 0.3333, 0.2312], ["Ga", 0.3333, 0.6667, 0.2312], ["Ga", 0.3333, 0.1667, 0.2312], ["Ga", 0.5, 0.5, 0.2312], ["Ga", 0.6667, 0.8333, 0.2312], ["Ga", 0.5, 0.0, 0.2312], ["Ga", 0.6667, 0.3333, 0.2312], ["Ga", 0.8333, 0.6667, 0.2312], ["Ga", 0.8333, 0.1667, 0.2312], ["N", 0.1667, 0.6667, 0.2454], ["N", 0.3333, 1.0, 0.2454], ["N", 0.1667, 0.1667, 0.2454], ["N", 0.3333, 0.5, 0.2454], ["N", 0.5, 0.8333, 0.2454], ["N", 0.5, 0.3333, 0.2454], ["N", 0.6667, 0.6667, 0.2454], ["N", 0.8333, 1.0, 0.2454], ["N", 0.6667, 0.1667, 0.2454], ["N", 0.8333, 0.5, 0.2454], ["N", 0.0, 0.8333, 0.2454], ["N", 1.0, 0.3333, 0.2454], ["H", 0.3333, 1.0, 0.2681], ["H", 0.1667, 0.1667, 0.2681], ["H", 0.3333, 0.5, 0.2681], ["H", 0.5, 0.8333, 0.2681], ["H", 0.6667, 0.6667, 0.2681], ["H", 0.6667, 0.1667, 0.2681], ["H", 0.8333, 0.5, 0.2681], ["H", 0.0, 0.8333, 0.2681], ["H", 1.0, 0.3333, 0.2681], ["O", 0.3476, 0.4263, 0.9132], ["Be", 0.6809, 0.5129, 0.6697], ["O", 0.6726, 0.3684, 0.663], ["Be", 0.6598, 0.9705, 0.8281], ["O", 0.8818, 0.2968, 0.8154], ["O", 0.1235, 0.6176, 0.7155], ["O", 0.5306, 0.6428, 0.7114], ["Be", 0.3834, 0.1225, 0.7491], ["Be", 0.0905, 0.0104, 0.7384], ["Be", 0.1096, 0.1033, 0.7969], ["O", 0.4831, 0.1963, 0.8221], ["Hf", 0.01, 0.3235, 0.9348], ["O", 0.0249, 0.641, 0.9162], ["Be", 0.7365, 0.2645, 0.8942], ["O", 0.8102, 0.7364, 0.7529], ["Be", 0.1994, 0.3414, 0.894], ["Be", 0.1355, 0.3693, 0.7433], ["Hf", 0.8496, 0.5151, 0.9351], ["Hf", 0.3471, 0.6621, 0.8299], ["O", 0.4885, 0.086, 0.7296], ["O", 0.6623, 0.0616, 0.802], ["Be", 0.7174, 0.9509, 0.8872], ["O", 0.5189, 0.0301, 0.9595], ["O", 0.0322, 0.9946, 0.771], ["Be", 0.385, 0.4066, 0.8542], ["Be", 0.596, 0.1801, 0.944], ["Hf", 0.9259, 0.4389, 0.742], ["O", 0.7679, 0.9294, 0.7111], ["Hf", 0.1068, 0.5986, 0.8825], ["O", 0.9369, 0.9497, 0.9623], ["Hf", 0.2712, 0.2384, 0.6994], ["O", 0.4698, 0.047, 0.6655], ["O", 0.22, 0.29, 0.789], ["O", 0.2759, 0.3919, 0.7306], ["Be", 0.832, 0.3792, 0.8385], ["O", 0.186, 0.3935, 0.9612], ["Hf", 0.2599, 0.0012, 0.9284], ["O", 0.4353, 0.5423, 0.8353], ["O", 0.3579, 0.1757, 0.9562], ["O", 0.9486, 0.5138, 0.8557], ["O", 0.2709, 0.1128, 0.6644], ["Hf", 0.1793, 0.511, 0.6872], ["Hf", 0.8663, 0.1433, 0.7138], ["Be", 0.9895, 0.0531, 0.9036], ["Hf", 0.5844, 0.213, 0.6951], ["O", 0.7337, 0.8727, 0.7828], ["Hf", 0.5046, 0.1954, 0.8673], ["Be", 0.8948, 0.6628, 0.7495], ["O", 0.6567, 0.329, 0.9585], ["Be", 0.7829, 0.2041, 0.7878], ["O", 0.9242, 0.9426, 0.6638], ["O", 0.8612, 0.7822, 0.8096], ["O", 0.0765, 0.209, 0.9117], ["O", 0.9624, 0.4559, 0.9624], ["O", 0.6653, 0.8783, 0.959], ["Be", 0.6923, 0.9879, 0.7754], ["O", 0.3556, 0.6388, 0.6657], ["O", 0.8282, 0.9832, 0.9112], ["O", 0.011, 0.1306, 0.8217], ["O", 0.1988, 0.077, 0.8232], ["O", 0.8628, 0.3511, 0.9123], ["Hf", 0.0139, 0.6942, 0.6913], ["Be", 0.9124, 0.0342, 0.8464], ["Be", 0.1421, 0.1447, 0.8478], ["O", 0.1908, 0.3394, 0.6681], ["Hf", 0.6179, 0.3414, 0.7944], ["O", 0.0338, 0.3476, 0.7172], ["O", 0.4025, 0.9855, 0.8567], ["O", 0.1601, 0.4977, 0.8356], ["O", 0.0782, 0.4154, 0.7693], ["O", 0.0286, 0.863, 0.7124], ["O", 0.2898, 0.7101, 0.7886], ["O", 0.4683, 0.4742, 0.9603], ["O", 0.3394, 0.8841, 0.9143], ["O", 0.1312, 0.7821, 0.8135], ["Be", 0.8258, 0.9878, 0.947], ["O", 0.0432, 0.1028, 0.7118], ["O", 0.8677, 0.1517, 0.9593], ["Be", 0.3062, 0.9923, 0.6691], ["O", 0.3076, 0.7286, 0.8675], ["O", 0.6392, 0.808, 0.6622], ["O", 0.7756, 0.4688, 0.8197], ["O", 0.873, 0.6829, 0.9593], ["O", 0.5914, 0.1826, 0.9097], ["Be", 0.4212, 0.7421, 0.7705], ["Hf", 0.6551, 0.7723, 0.7396], ["Hf", 0.6457, 0.6885, 0.8159], ["O", 0.2508, 0.1022, 0.7319], ["Hf", 0.4939, 0.855, 0.9374], ["O", 0.5527, 0.809, 0.8264], ["O", 0.5577, 0.8881, 0.8953], ["O", 0.5525, 0.5324, 0.6626], ["Hf", 0.0725, 0.3355, 0.8106], ["O", 0.038, 0.5264, 0.6633], ["O", 0.758, 0.3218, 0.7696], ["Be", 0.9887, 0.8496, 0.9495], ["O", 0.1452, 0.8831, 0.9629], ["O", 0.1389, 0.4538, 0.9001], ["O", 0.7781, 0.2734, 0.7117], ["Hf", 0.4703, 0.3533, 0.9256], ["O", 0.3725, 0.6652, 0.956], ["O", 0.5845, 0.5055, 0.7927], ["Be", 0.0319, 0.8961, 0.8819], ["O", 0.8171, 0.1254, 0.7578], ["Be", 0.88, 0.8642, 0.7789], ["Be", 0.7742, 0.9341, 0.6743], ["Hf", 0.3949, 0.4178, 0.7683], ["O", 0.9948, 0.6259, 0.7689], ["O", 0.5314, 0.8825, 0.7554], ["O", 0.4729, 0.6356, 0.7724], ["Hf", 0.3021, 0.9808, 0.8169], ["O", 0.0154, 0.02, 0.8685], ["O", 0.7645, 0.9956, 0.8541], ["O", 0.711, 0.2713, 0.8612], ["O", 0.1848, 0.8386, 0.6644], ["O", 0.4598, 0.2807, 0.7632], ["Be", 0.9879, 0.9589, 0.6945], ["O", 0.3521, 0.1647, 0.8994], ["O", 0.5064, 0.3873, 0.8678], ["Hf", 0.9247, 0.6713, 0.8336], ["O", 0.8619, 0.5628, 0.7217], ["O", 0.0435, 0.783, 0.8672], ["O", 0.839, 0.6394, 0.6646], ["Be", 0.649, 0.5214, 0.8762], ["O", 0.3631, 0.9983, 0.7749], ["O", 0.0581, 0.9349, 0.9154], ["O", 0.2285, 0.2988, 0.8601], ["O", 0.8064, 0.1016, 0.6682], ["O", 0.7256, 0.6438, 0.8541], ["Be", 0.4054, 0.8789, 0.8817], ["Be", 0.5306, 0.658, 0.6769], ["Be", 0.3393, 0.4917, 0.9462], ["O", 0.676, 0.4909, 0.9094], ["Be", 0.4676, 0.9812, 0.7537], ["Be", 0.1379, 0.7002, 0.7863], ["O", 0.4726, 0.3038, 0.7028]]}, "definitions": "The barrier for holes is the channel's valence edge less the insulator's, and that for electrons is the insulator's conduction edge less the channel's. By our own rule, the glass's valence edge passes over one filled level for every 20 anions, which in oxides usually puts it 0.2 to 0.7 eV under the highest, and with nitrogen can put it further. Its conduction edge passes over up to as many empty levels that are spread over fewer than ten atoms.", "run_times": ["r²SCAN and HSE06 on the channel's crystal (4 atoms): 11 s on 16 vCPUs (Intel Xeon).", "melt, quench and vibrations of the glass with PET-MAD, 6 runs (120 atoms): 1,316 to 4,186 s each on 4 vCPUs (AMD EPYC, Intel Xeon).", "r²SCAN relaxation of the glass in the DFT code, 6 runs (120 atoms): 196 to 1,055 s each on 16 vCPUs (AMD EPYC, Intel Xeon).", "levels of the glass in the DFT code, once with HSE06 and twice with dielectric-dependent PBE0, 6 runs (120 atoms): 458 to 954 s each on 16 vCPUs (AMD EPYC, Intel Xeon).", "melt and quench of the insulator on the channel with PET-MAD, 10 runs (304 atoms): 1,325 to 2,072 s each on 16 vCPUs (AMD EPYC, Intel Xeon).", "r²SCAN relaxation of the stack in the DFT code, 10 runs (394 atoms): 424 to 914 s each on 16 vCPUs (AMD EPYC, Intel Xeon)."]}